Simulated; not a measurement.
{"formula": "ZnGa4As4S", "space_group": "R3m", "property": "electronic permittivity and Born charges", "method": {"name": "HSE06 perturbation theory, with the ions held, on the structure from r²SCAN", "program": "dft", "known_error": "In our tests of HSE06 on 19 crystals without moments, the electronic permittivity was typically 2% from the measured one, and at worst 35% too low."}, "notes": ["Those differ slightly, which adds to the error of any difference between the runs, and can by itself fail a check.", "The structure's stability wasn't tested in HSE06."], "caution": "Some of these results are doubtful; see the notes after them.", "structure": {"cell": {"a": 3.977, "c": 48.6}, "sites": [["Zn", "3a", 0, 0, 0], ["Ga", "3a", 0, 0, 0.1994], ["Ga", "3a", 0, 0, 0.3978], ["Ga", "3a", 0, 0, 0.6003], ["Ga", "3a", 0, 0, 0.7985], ["As", "3a", 0, 0, 0.1486], ["As", "3a", 0, 0, 0.5496], ["As", "3a", 0, 0, 0.7477], ["As", "3a", 0, 0, 0.9505], ["S", "3a", 0, 0, 0.3501]], "relaxed_in": "r²SCAN", "starting_structure": "a calculated one, made by putting other elements into a structure from the Materials Project or the Crystallography Open Database and relaxing it with the learned potential PET-OMat"}, "values": {"electronic_permittivity": null, "refractive_index": null, "principal_refractive_indices": null, "birefringence": null, "reflectance_below_the_gap": null, "electronic_polarisability_Å3_per_formula_unit": null, "electronic_permittivity_tensor": null, "born_charges_e": null}, "ground_state": {"method": "r²SCAN", "program": "dft", "energy_above_hull_meV_per_atom": 22, "magnetic_order": "none"}, "notes_on_the_results": {"notes": ["The numbers that follow are only as calculated, and are too unsure to count as results. The response to a field didn't converge with the k-points of our usual mesh, and a run on a finer one gave no result.", "Electronic permittivity ε∞, with the ions held: 9.26 in the plane of a and b and 8.62 along c, with a mean of 9.05. Well below the gap and above the vibrations, the mean gives a refractive index of 3.008, and the birefringence is 0.106, with the lower index for a field along c.", "Born charges in e, as means over directions, with their range over an element's sites: Zn +2.17, Ga +2.04 to +2.49, As −2.08 to −2.01, S −2.67.", "Where the gap without exact exchange is narrow or closed, as it is here, HSE06's electronic permittivity can be far off.", "The remaining notes are on the crystal's structure and ground state.", "At its size, the gap in r²SCAN is typically 20 to 40% too narrow, by our tests, and can be under half the real one."]}, "run_times": {"this_property": ["HSE06 single point (10 atoms, 49 k-points): 28 s on 16 vCPUs (AMD EPYC).", "HSE06 DFPT permittivity and Born charges with their ground state (10 atoms, 49 k-points): 13 min on 32 vCPUs (AMD EPYC).", "r²SCAN DFPT permittivity and Born charges with their ground state (10 atoms, 49 k-points): 81 s on 16 vCPUs (AMD EPYC).", "r²SCAN DFPT permittivity and Born charges with their ground state (10 atoms, 121 k-points, 484-point k-mesh for the density and further k-points of its own for the field's response): 2.3 min on 16 vCPUs (AMD EPYC).", "HSE06 DFPT permittivity and Born charges with their ground state, unfinished (10 atoms, 169 k-points): 10 h on 32 vCPUs (AMD EPYC).", "Together these used 328 vCPU-hours."]}}